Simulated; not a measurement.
{"formula": "MnTaSe4", "space_group": "C2/m", "property": "one free layer's structure and bands, and the energy to peel it off the crystal", "method": {"name": "r²SCAN+rVV10", "program": "dft", "known_error": "Layers with moments or a Hubbard U are all but untested against measurement, and in our tests of r²SCAN+rVV10 on others its exfoliation energies lay within the wide scatter of measurements for three crystals and 35% under the one measurement for a fourth, and of gapless layers only graphene has been compared, whose work function it put 0.3 eV too low."}, "notes": ["The layer's values leave out spin–orbit coupling.", "The free layer keeps the order of spins that it has within the crystal, and no other was tried.", "r²SCAN can give a metal moments that the real one lacks, so the layer's may be false, and so may the bands that it has with them.", "The shortest contact between the crystal's layers is Se–Se.", "The layer was relaxed with about 14 Å of vacuum between its images, keeping its symmetry, and wasn't tested for distortions or unstable vibrations. Its cell is converged to about 0.3% by its stress, with any steps made between relaxations in fixed cells.", "The space group and the ground state are the bulk crystal's, as are the sizes of the errors in the later notes, though their warnings about the method hold for the layer too.", "The remaining notes are on the crystal's structure and ground state.", "Without a U, r²SCAN+rVV10 can turn an insulating sulfide or selenide with moments into a metal, as r²SCAN did GaV₄S₈ in our tests, though most such metals had no gap in HSE06 either.", "r²SCAN+rVV10 can give a metal moments that are too large, or that the real one lacks, and can choose the wrong order."], "values": {"exfoliation_energy_meV_per_Å2": 21.9, "exfoliation_energy_meV_per_atom": 81, "layer_band_gap_eV": 0.0, "layer_states_at_fermi_level_per_eV_per_atom": 0.32, "layer_work_function_eV": 5.3, "layer_magnetic_order": "ferromagnetic", "layer_net_moment_μB_per_formula_unit": 3.87, "layer_thickness_between_outermost_nuclei_Å": 3.08, "layer_strain_when_freed_percent": {"least": -0.3, "greatest": -0.1}, "layer_spacing_in_the_crystal_Å": 6.05, "shortest_contact_between_layers_Å": 3.63}, "structure": {"free_layer": {"layer_group_in_its_standard_setting": "p2/m11", "cell": {"a": 3.571, "b": 6.205, "gamma": 90.0}, "columns": ["element", "x", "y", "height_Å", "moment_within_its_sphere_μB"], "atoms": [["Mn", 0.0, 0.0, 0.0, 3.72], ["Ta", 0.5, 0.5, 0.0, 0.17], ["Se", 0.0, 0.3291, -1.542, -0.06], ["Se", 0.5, 0.8321, -1.496, -0.08], ["Se", 0.5, 0.1679, 1.496, -0.08], ["Se", 0.0, 0.6709, 1.542, -0.06]], "relaxed_in": "r²SCAN+rVV10"}, "bulk_crystal": {"cell": {"a": 13.567, "b": 3.583, "c": 6.21, "beta": 116.84}, "sites": [["Mn", "2a", 0, 0, 0], ["Ta", "2d", 0, 0.5, 0.5], ["Se", "4i", 0.1262, 0, 0.7978], ["Se", "4i", 0.3758, 0, 0.7082]], "relaxed_in": "r²SCAN+rVV10", "starting_structure": "a calculated one from the Alexandria database"}}, "ground_state": {"method": "r²SCAN+rVV10", "program": "dft", "energy_above_hull_meV_per_atom": 24, "magnetic_order": "ferromagnetic"}, "run_times": {"this_property": ["r²SCAN+rVV10 single point, 11 runs (6 atoms, spin-polarised): from 10 s (144 k-points, cell with vacuum) to 94 s (1,584 k-points) on 16 vCPUs, summing to 10 min.", "r²SCAN+rVV10 relaxation in a fixed cell, 4 runs (6 atoms, 144 k-points, spin-polarised, cell with vacuum): from 15 s to 28 s (both of those: 4 steps) on 16 vCPUs (Intel Xeon), summing to 80 s.", "r²SCAN+rVV10 single point with band energies (6 atoms, 144 k-points, bands at 174 k-points, spin-polarised, cell with vacuum): 25 s on 16 vCPUs (Intel Xeon).", "Together these used 3.2 vCPU-hours."]}}